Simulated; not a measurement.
{"series": "Core levels of the products of the adsorption of the monoaminosilanes on bare monoclinic HfO₂(001)", "what_changes": "the amino group", "about": "These values are gathered from the members' own records, and the series may have further members that aren't given here. A pair of members is compared in the methods that have both. The methods disagree on it if two put it in opposite orders, each by more than any stated margin, and it's otherwise too close to tell if one is within that margin. Signs are counted likewise. A percentage is null where the mean size is within the margin. Agreement between methods doesn't show that they're right.", "quantities": [{"quantity": "Si 2p3/2 binding energy from the clean face's vacuum level, in eV", "methods_and_checks": ["Plane-wave PAW DFT in VASP 6.6.1, as the difference of total energies with and without a core hole, corrected on a surface for the hole's periodic images. Each functional takes the same structure, which r²SCAN+rVV10 in our DFT code relaxed, mostly from a learned potential's proposal. Each element's binding energies are tied to one measured line, so the functionals' agreement on their size shows little, and it's their changes between members that test them. The runs have a frozen core, and on our test molecules r²SCAN's 2p shifts of Al, Si, P and S were on average 6 to 7% larger than all-electron PySCF's, by up to 0.6 eV, and some metals' were off by as large a share or more. A small shift whose initial- and final-state parts nearly cancel can be off by a larger one. A member with unlike atoms of an element gives the sort that its note names. Unless the quantity names an element, that atom can be of another element from one member to the next, as the one that binds comes first. Outside metals each face has its own zero, its vacuum level, so a change of binding energy between faces includes that of their potentials, and spectra wouldn't show it as it stands. Members can differ in their site and coverage, and their own records have the known errors."], "members": [{"member": "SiH3(NiPr2)", "note": "2p3/2 of Si in C6H16NSi, bonded to 2 H and N, and to O of the surface; its sort is unchecked against measurements", "r²SCAN": 107.17, "HSE06": 107.26, "PBEsol": 107.02}, {"member": "SiH3(NSi2H6)", "note": "2p3/2 of Si in H8NSi3, bonded to 2 H and N, and to O of the surface; its sort is unchecked against measurements", "r²SCAN": 106.95, "HSE06": 107.02, "PBEsol": 106.83}], "agreement": {"margin": 0.1, "all methods": {"on_each_member's_sign": {"agree": 2, "disagree": 0}, "on_each_pair's_order": {"agree": 1, "disagree": 0}}, "HSE06 against r²SCAN": {"on_each_member's_sign": {"agree": 2, "disagree": 0}, "on_each_pair's_order": {"agree": 1, "disagree": 0}, "mean_difference": 0.08, "mean_absolute_difference_as_percent_of_the_mean_size": 0.1, "mean_absolute_difference_in_changes_between_members_as_percent_of_their_mean_size": 9.1}, "PBEsol against r²SCAN": {"on_each_member's_sign": {"agree": 2, "disagree": 0}, "on_each_pair's_order": {"agree": 1, "disagree": 0}, "mean_difference": -0.135, "mean_absolute_difference_as_percent_of_the_mean_size": 0.1, "mean_absolute_difference_in_changes_between_members_as_percent_of_their_mean_size": 13.6}}}, {"quantity": "shift of the named atom's line from the free molecule's, in eV", "methods_and_checks": ["Plane-wave PAW DFT in VASP 6.6.1, as the difference of total energies with and without a core hole, corrected on a surface for the hole's periodic images. Each functional takes the same structure, which r²SCAN+rVV10 in our DFT code relaxed, mostly from a learned potential's proposal. Each element's binding energies are tied to one measured line, so the functionals' agreement on their size shows little, and it's their changes between members that test them. The runs have a frozen core, and on our test molecules r²SCAN's 2p shifts of Al, Si, P and S were on average 6 to 7% larger than all-electron PySCF's, by up to 0.6 eV, and some metals' were off by as large a share or more. A small shift whose initial- and final-state parts nearly cancel can be off by a larger one. A member with unlike atoms of an element gives the sort that its note names. Unless the quantity names an element, that atom can be of another element from one member to the next, as the one that binds comes first. Outside metals each face has its own zero, its vacuum level, so a change of binding energy between faces includes that of their potentials, and spectra wouldn't show it as it stands. Members can differ in their site and coverage, and their own records have the known errors."], "members": [{"member": "SiH3(NiPr2)", "note": "2p3/2 of Si in C6H16NSi, bonded to 2 H and N, and to O of the surface; counted from free SiH3(NiPr2)'s Si bonded to 3 H and N; its sort is unchecked against measurements", "r²SCAN": 0.76, "HSE06": 0.82, "PBEsol": 0.64}, {"member": "SiH3(NSi2H6)", "note": "2p3/2 of Si in H8NSi3, bonded to 2 H and N, and to O of the surface; counted from free SiH3(NSi2H6)'s Si bonded to 3 H and N; its sort is unchecked against measurements", "r²SCAN": -0.21, "HSE06": -0.13, "PBEsol": -0.27}], "agreement": {"margin": 0.1, "all methods": {"on_each_member's_sign": {"agree": 2, "disagree": 0}, "on_each_pair's_order": {"agree": 1, "disagree": 0}}, "HSE06 against r²SCAN": {"on_each_member's_sign": {"agree": 2, "disagree": 0}, "on_each_pair's_order": {"agree": 1, "disagree": 0}, "mean_difference": 0.07, "mean_absolute_difference_as_percent_of_the_mean_size": 14.4, "mean_absolute_difference_in_changes_between_members_as_percent_of_their_mean_size": 2.1}, "PBEsol against r²SCAN": {"on_each_member's_sign": {"agree": 2, "disagree": 0}, "on_each_pair's_order": {"agree": 1, "disagree": 0}, "mean_difference": -0.09, "mean_absolute_difference_as_percent_of_the_mean_size": 18.6, "mean_absolute_difference_in_changes_between_members_as_percent_of_their_mean_size": 6.2}}}, {"quantity": "N 1s binding energy from the clean face's vacuum level, in eV", "methods_and_checks": ["Plane-wave PAW DFT in VASP 6.6.1, as the difference of total energies with and without a core hole, corrected on a surface for the hole's periodic images. Each functional takes the same structure, which r²SCAN+rVV10 in our DFT code relaxed, mostly from a learned potential's proposal. Each element's binding energies are tied to one measured line, so the functionals' agreement on their size shows little, and it's their changes between members that test them. The runs have a frozen core, and on our test molecules r²SCAN's 2p shifts of Al, Si, P and S were on average 6 to 7% larger than all-electron PySCF's, by up to 0.6 eV, and some metals' were off by as large a share or more. A small shift whose initial- and final-state parts nearly cancel can be off by a larger one. A member with unlike atoms of an element gives the sort that its note names. Unless the quantity names an element, that atom can be of another element from one member to the next, as the one that binds comes first. Outside metals each face has its own zero, its vacuum level, so a change of binding energy between faces includes that of their potentials, and spectra wouldn't show it as it stands. Members can differ in their site and coverage, and their own records have the known errors."], "members": [{"member": "SiH3(NiPr2)", "note": "1s of N in C6H16NSi, bonded to 2 C and Si; its sort is unchecked against measurements", "r²SCAN": 403.78, "HSE06": 403.86, "PBEsol": 403.93}, {"member": "SiH3(NSi2H6)", "note": "1s of N in H8NSi3, bonded to 3 Si; its sort is unchecked against measurements", "r²SCAN": 403.07, "HSE06": 403.13, "PBEsol": 403.2}], "agreement": {"margin": 0.1, "all methods": {"on_each_member's_sign": {"agree": 2, "disagree": 0}, "on_each_pair's_order": {"agree": 1, "disagree": 0}}, "HSE06 against r²SCAN": {"on_each_member's_sign": {"agree": 2, "disagree": 0}, "on_each_pair's_order": {"agree": 1, "disagree": 0}, "mean_difference": 0.07, "mean_absolute_difference_as_percent_of_the_mean_size": 0.0, "mean_absolute_difference_in_changes_between_members_as_percent_of_their_mean_size": 2.8}, "PBEsol against r²SCAN": {"on_each_member's_sign": {"agree": 2, "disagree": 0}, "on_each_pair's_order": {"agree": 1, "disagree": 0}, "mean_difference": 0.14, "mean_absolute_difference_as_percent_of_the_mean_size": 0.0, "mean_absolute_difference_in_changes_between_members_as_percent_of_their_mean_size": 2.8}}}, {"quantity": "shift from the substrate's own line, of a surface atom that the species has changed, in eV", "methods_and_checks": ["Plane-wave PAW DFT in VASP 6.6.1, as the difference of total energies with and without a core hole, corrected on a surface for the hole's periodic images. Each functional takes the same structure, which r²SCAN+rVV10 in our DFT code relaxed, mostly from a learned potential's proposal. Each element's binding energies are tied to one measured line, so the functionals' agreement on their size shows little, and it's their changes between members that test them. The runs have a frozen core, and on our test molecules r²SCAN's 2p shifts of Al, Si, P and S were on average 6 to 7% larger than all-electron PySCF's, by up to 0.6 eV, and some metals' were off by as large a share or more. A small shift whose initial- and final-state parts nearly cancel can be off by a larger one. A member with unlike atoms of an element gives the sort that its note names. Unless the quantity names an element, that atom can be of another element from one member to the next, as the one that binds comes first. Outside metals each face has its own zero, its vacuum level, so a change of binding energy between faces includes that of their potentials, and spectra wouldn't show it as it stands. Members can differ in their site and coverage, and their own records have the known errors."], "members": [{"member": "SiH3(NiPr2)", "note": "1s of surface O bonded to 2 Hf, and to Si of the species; its sort is unchecked against measurements", "r²SCAN": 1.09, "HSE06": 1.09, "PBEsol": 0.97}, {"member": "SiH3(NSi2H6)", "note": "1s of surface O bonded to 2 Hf, and to Si of the species; its sort is unchecked against measurements", "r²SCAN": 0.51, "HSE06": 0.52, "PBEsol": 0.45}], "agreement": {"margin": 0.1, "all methods": {"on_each_member's_sign": {"agree": 2, "disagree": 0}, "on_each_pair's_order": {"agree": 1, "disagree": 0}}, "HSE06 against r²SCAN": {"on_each_member's_sign": {"agree": 2, "disagree": 0}, "on_each_pair's_order": {"agree": 1, "disagree": 0}, "mean_difference": 0.005, "mean_absolute_difference_as_percent_of_the_mean_size": 0.6, "mean_absolute_difference_in_changes_between_members_as_percent_of_their_mean_size": 1.7}, "PBEsol against r²SCAN": {"on_each_member's_sign": {"agree": 2, "disagree": 0}, "on_each_pair's_order": {"agree": 1, "disagree": 0}, "mean_difference": -0.09, "mean_absolute_difference_as_percent_of_the_mean_size": 11.3, "mean_absolute_difference_in_changes_between_members_as_percent_of_their_mean_size": 10.3}}}]}